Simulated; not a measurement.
{"fragment": "EtCpH", "formula": "C7H10", "abbreviations": {"EtCpH": "1-ethylcyclopentadiene, C7H10"}, "face": "CsCl-type RuSi(110)", "about": "Part of a network of reactions for the thermal atomic layer deposition of RuSi on itself. The slab was cut from the crystal at rev-vdW-DF2's lattice (a = 2.931 Å), and is 6.3 Å thick, with its lowest 50% of atoms held and Ru and Si outermost. In rev-vdW-DF2 it had the lowest surface energy of 8 endings of 5 low-index faces that aren't polar, each in its smallest cell, at chemical potentials midway between those of the film's equilibria with its two neighbouring solids. In rev-vdW-DF2's tests of this slab with Cl, CO and an adatom, a finer k-mesh than the energies' moved an energy of adsorption by up to 0.03 eV (1.5%), a wider cell (where the site was the same) by 0.02 eV (1.1%), and more held layers by 0.04 eV (2.2%), where the percentages are of those energies' mean size. The film is taken to be this form of the crystal, though it may grow in another, or be amorphous.", "method": "Plane-wave PAW DFT. rev-vdW-DF2 made the structures and vibrations, from starts that learned potentials proposed, and r²SCAN+rVV10, optB88-vdW and RPBE are single points on those structures. optB88-vdW is close kin to rev-vdW-DF2, so their agreement shows little, and RPBE has no dispersion, so it binds large fragments too weakly. A star marks what is adsorbed. Each fragment is alone in its cell on a clean face, where a film that grows is crowded and rough. Energies are electronic, with no zero-point energy unless they say so. The slab is Ru32Si32, with its lowest 32 atoms held, in a cell of 0.97 nm² by 25 Å, with a dipole correction. Its k-mesh is 2×2 shifted for structures and 3×3 for energies, which are extrapolated from a Gaussian smearing of 0.2 eV. Each energy had a search for lower electronic states. rev-vdW-DF2's also tested for a magnet, and the other methods have spin only where it found one. Free molecules and solids were relaxed in rev-vdW-DF2 too, in cells and meshes of their own, and each method has one cutoff for them and the slab. Atoms count as bonded within 1.22 times the sum of their covalent radii plus 0.1 Å, and hollows of different stacking aren't told apart. Wavenumbers are with the slab held still, so by the reduced mass the stretch of a bond to one of its atoms is too low, by up to about half where that atom is much the lighter.", "search": "The learned potential PET-MAD relaxed 112 starts, which were made by docking it at random sites. It then tried 96 changes to the lowest. Another learned potential relaxed 144 more starts. DFT relaxed 5 of the proposed structures.", "known_errors": ["Against 9 binding energies of H, O and small molecules on Ru, Rh and Ir, derived from measurements, the mean absolute error was 0.33 eV (29% of the mean size) in rev-vdW-DF2, 0.49 (43%) in r²SCAN+rVV10, 0.33 (29%) in optB88-vdW and 0.29 (25%) in RPBE. In rev-vdW-DF2, all of them were too strong. RPBE's error is mostly that of NH₃ and two alkanes, which it binds too weakly or not at all. In rev-vdW-DF2, 7 differences between them of over 0.2 eV (0.61 on average) were 25% off, and 100% had the right sign. So rev-vdW-DF2 missed our pass mark (0.2 eV and 25%, with differences under 50% off and 85% right in sign). Trends between faces are barely tested. No measured case had a halogen, a precursor or a large ligand, or was on Mo or a compound.", "A random 75 early fragments were searched again, about three times as hard and from another seed. In rev-vdW-DF2 that found a state over 0.1 eV lower (3% of a mean formation energy) in 6 of them, by at most 0.8 eV. The larger ones among them had had about 50 to 65 starts on PET-MAD, where later ones have 112."], "first_starts_that_became_something_else_on_PET-MAD": {"cyclo[CCH(CH2CH3)CH2CHCH]*": 2, "cyclo[C(CH2CH3)CCHCHCH2]* + H*": 1, "[CH3][CH2][C]12[CH][CH][CH]1[CH2]2*": 1, "cyclo[C(CH2CH3)CH2CHCCH]* + H*": 1}, "adsorption_energy_eV": {"reaction": "EtCpH(g) → EtCpH*", "rev-vdW-DF2": -1.45, "r²SCAN+rVV10": -1.57, "optB88-vdW": -1.34, "RPBE": 0.24, "range": "1.81 eV, 157% of their mean size (0.23 eV without RPBE)", "signs": "differ, but only by RPBE's"}, "formation_energy_eV": {"reaction": "7 CH4(g) → EtCpH* + 9 H2(g)", "rev-vdW-DF2": 5.65, "r²SCAN+rVV10": 6.45, "optB88-vdW": 5.74, "RPBE": 8.18, "range": "2.53 eV, 39% of their mean size (0.80 eV without RPBE)", "signs": "agree"}, "desorption": {"about": "Whole, by detailed balance with an ideal gas, assuming that every collision sticks with no barrier, on 15 sites a nm². It may react sooner. The adsorbate's atoms vibrate harmonically on a rigid slab, with imaginary modes and those under 50 cm⁻¹ raised to that, which understates the entropy of what is loosely bound.", "°C": [200, 300, 400], "rev-vdW-DF2_zero_point_change_on_adsorbing_eV": 0.02, "free_energy_of_adsorption_at_10_Pa_eV": {"rev-vdW-DF2": [0.01, 0.31, 0.6], "r²SCAN+rVV10": [-0.12, 0.18, 0.48], "optB88-vdW": [0.12, 0.42, 0.72]}, "log10_rate_constant_per_s": {"rev-vdW-DF2": [4.0, 6.6, 8.4], "r²SCAN+rVV10": [2.7, 5.5, 7.4], "optB88-vdW": [5.2, 7.6, 9.2], "range": [2.5, 2.1, 1.8]}, "unbound_at_this_structure_or_too_weakly_bound_for_a_rate_in": ["RPBE"]}, "in_rev-vdW-DF2": {"bonded": "C to 1 Ru (×4)", "bonds_to_the_slab_Å": {"C8–Ru(s)": [2.44], "C9–Ru(s)": [2.3], "C11–Ru(s)": [2.29], "C13–Ru(s)": [2.29]}, "own_bonds_Å": {"C1–C5": 1.52, "C5–C8": 1.51, "C8–C9": 1.42, "C9–C11": 1.5, "C11–C13": 1.42, "C8–C15": 1.53, "C13–C15": 1.52}, "bader_charge_e": -0.22, "bader_charges_e": {"C1": 0.02, "C5": 0.06, "C8": -0.09, "C9": -0.13, "C11": -0.14, "C13": -0.12, "C15": 0.02}, "work_function_eV": {"clean": 5.14, "with_it": 4.03}, "d_band_centre_of_the_bonded_atoms_when_clean_eV": -1.33, "largest_move_of_a_slab_atom_Å": 0.21, "wavenumbers_cm-1": "65 93 110 131 164 203 227 267 319 332 412 452 574 594 737 742 797 811 850 900 912 952 957 965 1023 1044 1054 1106 1113 1189 1238 1246 1278 1326 1342 1351 1394 1408 1416 1428 1442 2787 2864 2882 2905 2907 2965 3013 3076 3087 3092", "poses_and_their_eV_above_it_on_the_structures_mesh": [["C to 1 Ru (×4)", 0.0], ["C to 1 Ru (×4)", 0.02], ["C to 1 Ru (×4)", 0.07], ["C to 1 Ru (×2)", 0.25], ["C to 1 Si; C to 1 Ru (×3)", 0.32]], "structure_Å": "C1 0.00 0.00 3.16; H2 -0.35 -0.30 2.15; H3 -0.66 0.81 3.49; H4 -0.16 -0.87 3.81; C5 1.46 0.41 3.15; H6 1.78 0.57 4.20; H7 2.09 -0.43 2.79; C8 1.84 1.67 2.41; C9 0.99 2.77 2.15; H10 -0.07 2.80 2.43; C11 1.80 4.02 2.09; H12 1.37 4.98 2.37; C13 3.17 3.68 2.25; H14 3.89 4.40 2.64; C15 3.23 2.23 2.70; H16 4.08 1.64 2.32; H17 3.35 2.23 3.80; Ru(s) 1.19 1.81 0.06; Ru(s) 2.81 4.16 0.04"}, "run_times": ["a search for a fragment's poses with the learned potential PET-MAD (81 atoms): 413 s on 16 vCPUs (AMD EPYC).", "relaxations with a learned potential, and not DFT (81 atoms): 25 s on one shared H100.", "rev-vdW-DF2 relaxation of a slab, 6 runs (64 to 81 atoms): 22 to 198 s each on 16 vCPUs (AMD EPYC).", "rev-vdW-DF2 single point on a slab, with a search for lower electronic states, 3 runs (64 to 81 atoms): 13 to 172 s each on 16 vCPUs (AMD EPYC).", "r²SCAN+rVV10 single point on a slab, with a search for lower electronic states, 2 runs (64 to 81 atoms): 79 to 110 s each on 16 vCPUs (AMD EPYC).", "optB88-vdW single point on a slab, with a search for lower electronic states, 2 runs (64 to 81 atoms): 22 to 59 s each on 16 vCPUs (AMD EPYC, Intel Xeon).", "RPBE single point on a slab, with a search for lower electronic states, 2 runs (64 to 81 atoms): 19 to 83 s each on 16 vCPUs (AMD EPYC, Intel Xeon).", "rev-vdW-DF2 force constants of an adsorbate by finite differences in the DFT code, 3 runs (81 atoms): 358 to 1,598 s each on 16 vCPUs (AMD EPYC, Intel Xeon)."]}